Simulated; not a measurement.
{"formula": "CaMn2F10", "space_group": "C2", "property": "band gap", "method": {"name": "HSE06, without phonons or spin–orbit coupling", "program": "dft", "known_error": "In our tests on 44 magnetic insulators of 3d metals, HSE06 missed the measured gap, mostly an edge of absorption, by 0.7 eV on average, and was usually too wide."}, "notes": ["Excitations within a partly filled d shell can absorb light far below this gap.", "Coordinates of k are in the reciprocal axes of the conventional cell.", "The remaining notes are on the crystal's structure and ground state.", "r²SCAN+U can choose the wrong magnetic order, or give one to a crystal that really has none."], "caution": "The crystal's structure or ground state is in some doubt; see the notes after the results.", "values": {"band_gap_eV": 4.02, "gap_type": "indirect, but nearly direct", "valence_top_at": "zone-boundary point k = (1, 0, −0.5)", "conduction_bottom_at": "Γ", "least_direct_gap_eV": 4.05, "least_direct_gap_at": "zone-boundary point k = (1, 0, 0)", "sizes_of_the_largest_moments_within_atomic_spheres_μB": {"Mn": 2.42}}, "structure": {"cell": {"a": 8.849, "b": 6.466, "c": 7.251, "beta": 115.26}, "sites": [["Ca", "2a", 0, 0, 0], ["Mn", "4c", 0.0044, 0.462, 0.2548], ["F", "2a", 0, 0.3879, 0], ["F", "2b", 0, 0.5321, 0.5], ["F", "4c", 0.0241, 0.1902, 0.7284], ["F", "4c", 0.0261, 0.7312, 0.2094], ["F", "4c", 0.219, 0.4306, 0.3701], ["F", "4c", 0.2219, 0.4958, 0.8725]], "relaxed_in": "r²SCAN+U (U = 1.7 eV on Mn)", "starting_structure": "a calculated one from the Materials Project"}, "ground_state": {"method": "r²SCAN+U", "program": "dft", "energy_above_hull_meV_per_atom": 52, "band_gap_eV": 2.39, "magnetic_order": "antiferromagnetic", "kind_of_order_is_decided_in_this_method": false}, "notes_on_the_results": {"notes": ["The remaining notes are on the crystal's structure and ground state.", "The crystal lies 52 meV per atom above another structure of this formula, one built by analogy with a form of CaFe₂F₁₀, in space group Pban.", "The magnetic order is undecided, since the lowest states are too close to rank with confidence.", "The gap depends on the order: in r²SCAN+U and on the same k-points, another state, with a net moment of 6.0 μB per formula unit, has a gap that is 0.60 eV narrower."]}, "run_times": {"this_property": ["HSE06 single point with band energies (13 atoms, 45 k-points, bands at 6 k-points, spin-polarised): 39 s on 16 vCPUs (AMD EPYC)."]}}